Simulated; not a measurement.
{"title": "SiHCl₃(g) → SiHCl₂* + Cl*, at the two atoms of one dimer (bare Si and bare Si) on otherwise H-covered Si₀.₅Ge₀.₅(001)-2×1", "sort": "dissociative adsorption", "process": "epitaxy on Si₀.₅Ge₀.₅ from the vapour, or its doping, pretreatment or contamination", "equation": "SiHCl₃(g) → SiHCl₂* + Cl*", "surface": "H-covered Si₀.₅Ge₀.₅(001)-2×1: rows of dimers, eight to a cell. Each dangling bond bears H, except at the reacting site. The site is the two atoms of one dimer (Si and Si), which are bare. What it costs to uncover a site isn't counted. In the equation, * marks a group on the surface.", "molecules": ["trichlorosilane"], "series": [{"series": "dissociative adsorption, as the crystal changes (reaction: SiHCl₃(g) → SiHCl₂* + Cl*; face: (001)-2×1; cover of the other sites: H; site: the two atoms of one dimer)", "what_changes": "the crystal", "here": "Si₀.₅Ge₀.₅, at the two atoms of one dimer (bare Si and bare Si)"}, {"series": "dissociative adsorption, as the strain changes (reaction: SiHCl₃(g) → SiHCl₂* + Cl*; crystal: Si₀.₅Ge₀.₅; face: (001)-2×1; cover of the other sites: H; at the two atoms of one dimer (bare Si and bare Si))", "what_changes": "the strain", "here": "none"}, {"series": "dissociative adsorption, as the reaction changes (crystal: Si₀.₅Ge₀.₅; face: (001)-2×1; cover of the other sites: H; at the two atoms of one dimer (bare Si and bare Si))", "what_changes": "the reaction", "here": "SiHCl₃(g) → SiHCl₂* + Cl*"}], "method": {"slab": "The slab has 7 atomic layers, and was built at the weighted mean of the r²SCAN+rVV10 lattice constants of Si and Ge. Its atoms are in one fixed random arrangement, apart from the site's, and other arrangements would give other values. Its lowest two layers are held, as is the underside's ending of H. The top's reconstruction and cover were chosen, and weren't tested against others. For this record DFT relaxed all but the 64 held atoms of the slab's 158 (Ge₅₅Si₅₇H₄₆), in a periodic cell of 15.69 by 15.69 Å at 90° (2.46 nm²) that is 27.5 Å high.", "dft": "Plane-wave PAW DFT in our DFT code, with a cutoff of 510 eV (around which the plane waves fade out), the single k-point (0.25, 0.25), Gaussian smearing of 0.02 eV and a dipole correction. Each gas is one molecule in a box, at the same cutoff. Structures were converged on r²SCAN+rVV10's own forces, to 0.03 eV/Å unless a doubt says otherwise, by our optimiser, in which a learned potential only chooses the next point. Each energy is then a single point with a search for lower electronic states, magnetic ones included. The values in HSE06-D3(BJ), rev-vdW-DF2, RPBE and ωB97M-V are such single points on r²SCAN+rVV10's structures, and not those methods' own minima or saddles. RPBE has no dispersion term, so can put a state that dispersion binds, as it does a large adsorbed molecule, far too high.", "search": "Paths were searched with the potential PET-MAD (PET-MAD-S 1.6, learned from r²SCAN without spin), with D3(BJ) added. From 2 choices of reacting atoms it relaxed 112 poses with the bonds half made, tried to climb from 16 of them to saddles, and drove the bonds from 10 other starts, and found 10 paths, repeats included. 4 of the lowest paths were then tried in DFT. The record gives one that runs downhill from the gas if there is one, and otherwise the lowest, preferring those without side reactions. Each saddle has a negative curvature in DFT, and was followed down on both sides. A lower path, or another reaction altogether, may exist. Any barrier between the gas and the path's start wasn't searched for in DFT.", "zero_point_terms": "They are harmonic, from the vibrations of 11 atoms at and around the reacting bonds, with all the others held. Each is for r²SCAN+rVV10's own states, and needn't suit a method whose value is between others.", "warnings": "The optimiser's points go through the program's interface for dynamics, which can warn of a trajectory's energy whenever the search jumps to an unrelated structure. A real change of electronic state at a given structure shows against its single point, and is then listed as a doubt."}, "known_errors": ["This sort of step missed our check against measurements. Against 3 measured activation energies of hydrides' and HCl's sticking on Si(001) and Ge(001), with zero-point terms added and the lowest of our mechanisms for each, r²SCAN+rVV10 was off by 0.33 eV on average (98% of their mean size), and too low in each. On the same structures the error was 0.26 eV (77%) in HSE06-D3(BJ), 0.21 eV (62%) in rev-vdW-DF2, 0.19 eV (57%) in RPBE. An apparent activation energy of sticking is only a rough measure of the saddle's energy from the gas.", "In 94 random steps of this kind, a second search with two to four times the tries found a path more than 0.1 eV lower, or one with no barrier, in 6, where barriers averaged 1.0 eV. Six slower ones hadn't ended, and neither search can find a mechanism that wasn't among its routes.", "On our structures, mostly of non-metals, VASP's single points repeated 133 of r²SCAN+rVV10's barriers to 0.008 eV on average (1% of their mean size), and 159 reaction energies to 0.012 eV (1%). A finer k-mesh moved such values by under 0.01 eV on average (under 1%), and by 0.17 eV at most.", "Energies are electronic ones, extrapolated to no smearing, with no zero-point, thermal or entropy terms and no spin–orbit coupling. They hold for this slab and coverage, and the slab's size wasn't varied for this case."], "reacting_bonds": {"site_and_mechanism": "SiHCl₂ goes to a surface Si atom and Cl to the other", "bonds_to_form": ["Si159–Si11", "Cl160–Si12"], "bonds_to_break": ["Si159–Cl160"]}, "outcome": "One saddle was found on the path.", "values": [{"quantity": "barrier", "definition": "The energy of the saddle less that of the adsorbed complex. The path itself starts 0.06 eV above the latter, and no barrier between those two was calculated.", "eV": {"r²SCAN+rVV10": 0.26, "HSE06-D3(BJ)": 0.25, "rev-vdW-DF2": 0.28, "RPBE": 0.18, "ωB97M-V": 0.26}, "agreement": "The slab's 4 methods with dispersion span 0.03 eV, or 12% of r²SCAN+rVV10's value.", "zero_point_term_to_add_eV": {"r²SCAN+rVV10": -0.01}}, {"quantity": "saddle's energy from the gas", "definition": "The energy of the saddle less that of the reactants apart. It's negative where the saddle lies below the gas's level.", "eV": {"r²SCAN+rVV10": -0.15, "HSE06-D3(BJ)": -0.34, "rev-vdW-DF2": -0.12, "RPBE": 0.46, "ωB97M-V": -0.26}, "agreement": "The slab's 4 methods with dispersion agree on the sign, and span 0.22 eV, or 147% of r²SCAN+rVV10's value. RPBE, without dispersion, has the opposite sign to r²SCAN+rVV10.", "zero_point_term_to_add_eV": {"r²SCAN+rVV10": 0.0}}, {"quantity": "reverse barrier", "definition": "The energy of the saddle less that of the path's end.", "eV": {"r²SCAN+rVV10": 2.29, "HSE06-D3(BJ)": 2.3, "rev-vdW-DF2": 2.1, "RPBE": 1.92, "ωB97M-V": 2.35}, "agreement": "The slab's 4 methods with dispersion span 0.25 eV, or 11% of r²SCAN+rVV10's value.", "zero_point_term_to_add_eV": {"r²SCAN+rVV10": -0.03}}, {"quantity": "largest rise", "definition": "Each method's own largest rise from one state to a later one, between the reactants and the products, among the states that it calculated. In r²SCAN+rVV10 it's from the adsorbed complex to the saddle.", "eV": {"r²SCAN+rVV10": 0.26, "HSE06-D3(BJ)": 0.25, "rev-vdW-DF2": 0.28, "RPBE": 0.46, "ωB97M-V": 0.26}, "agreement": "The slab's 4 methods with dispersion span 0.03 eV, or 12% of r²SCAN+rVV10's value.", "zero_point_term_to_add_eV": {"r²SCAN+rVV10": -0.01}}, {"quantity": "adsorption energy", "definition": "The energy of the adsorbed complex less that of the reactants apart. It's negative where the gas binds, before it reacts. Only places near the reacting sites were searched.", "eV": {"r²SCAN+rVV10": -0.4, "HSE06-D3(BJ)": -0.59, "rev-vdW-DF2": -0.4, "RPBE": 0.28, "ωB97M-V": -0.52}, "agreement": "The slab's 4 methods with dispersion agree on the sign, and span 0.19 eV, or 47% of r²SCAN+rVV10's value. RPBE, without dispersion, has the opposite sign to r²SCAN+rVV10.", "zero_point_term_to_add_eV": {"r²SCAN+rVV10": 0.01}}, {"quantity": "reaction energy", "definition": "The energy of the path's end less that of the reactants apart. It's negative where the step releases energy. The product is the minimum in which this path ends, and may not be the lowest.", "eV": {"r²SCAN+rVV10": -2.43, "HSE06-D3(BJ)": -2.64, "rev-vdW-DF2": -2.23, "RPBE": -1.46, "ωB97M-V": -2.61}, "agreement": "The slab's 4 methods with dispersion agree on the sign, and span 0.41 eV, or 17% of r²SCAN+rVV10's value. RPBE, without dispersion, has the same sign as r²SCAN+rVV10.", "zero_point_term_to_add_eV": {"r²SCAN+rVV10": 0.02}}], "rate_constants": {"about": "log₁₀ of rates in s⁻¹ over one saddle at one site, by harmonic transition-state theory. Each takes its method's energies, and r²SCAN+rVV10's quantum vibrations of the atoms that the zero-point terms cover, with those under 50 cm⁻¹ raised to that. The spread is that of the methods with dispersion. It isn't the whole error, since tunnelling, other paths, anharmonic motion and the other atoms' entropy are left out. None is given where a barrier is too low for the theory, or from a molecule that the method binds by under 3kT. They haven't been checked against measurements, and aren't rates of growth or etching.", "tables": [{"of": "From the gas over the saddle. It's for a free site and an ideal gas at 1 Torr, and holds while adsorbed molecules mostly desorb again. None is given where they would mostly fill the site.", "rates": [{"celsius": 400, "log10_per_second": {"r²SCAN+rVV10": 1.6, "HSE06-D3(BJ)": 3.1, "rev-vdW-DF2": 1.5, "RPBE": -2.9, "ωB97M-V": 2.5}, "spread_in_decades": 1.6}, {"celsius": 600, "log10_per_second": {"r²SCAN+rVV10": 1.6, "HSE06-D3(BJ)": 2.7, "rev-vdW-DF2": 1.5, "RPBE": -1.9, "ωB97M-V": 2.3}, "spread_in_decades": 1.2}, {"celsius": 800, "log10_per_second": {"r²SCAN+rVV10": 1.6, "HSE06-D3(BJ)": 2.5, "rev-vdW-DF2": 1.5, "RPBE": -1.2, "ωB97M-V": 2.2}, "spread_in_decades": 1.0}, {"celsius": 1000, "log10_per_second": {"r²SCAN+rVV10": 1.7, "HSE06-D3(BJ)": 2.4, "rev-vdW-DF2": 1.6, "RPBE": -0.7, "ωB97M-V": 2.1}, "spread_in_decades": 0.8}]}, {"of": "From the adsorbed complex over the saddle. The molecule can desorb instead, so this doesn't rank gases by how readily they react.", "rates": [{"celsius": 400, "log10_per_second": {"r²SCAN+rVV10": 9.9, "HSE06-D3(BJ)": 10.0, "rev-vdW-DF2": 9.8, "RPBE": null, "ωB97M-V": 9.9}, "spread_in_decades": 0.2}, {"celsius": 600, "log10_per_second": {"r²SCAN+rVV10": 10.4, "HSE06-D3(BJ)": 10.4, "rev-vdW-DF2": 10.2, "RPBE": null, "ωB97M-V": 10.3}, "spread_in_decades": 0.2}, {"celsius": 800, "log10_per_second": {"r²SCAN+rVV10": 10.6, "HSE06-D3(BJ)": 10.7, "rev-vdW-DF2": 10.5, "RPBE": null, "ωB97M-V": 10.6}, "spread_in_decades": 0.2}, {"celsius": 1000, "log10_per_second": {"r²SCAN+rVV10": 10.8, "HSE06-D3(BJ)": 10.8, "rev-vdW-DF2": 10.7, "RPBE": null, "ωB97M-V": 10.8}, "spread_in_decades": 0.1}]}, {"of": "Backwards from the path's end over the saddle.", "rates": [{"celsius": 400, "log10_per_second": {"r²SCAN+rVV10": -4.4, "HSE06-D3(BJ)": -4.5, "rev-vdW-DF2": -3.0, "RPBE": -1.7, "ωB97M-V": -4.9}, "spread_in_decades": 1.9}, {"celsius": 600, "log10_per_second": {"r²SCAN+rVV10": -0.5, "HSE06-D3(BJ)": -0.6, "rev-vdW-DF2": 0.6, "RPBE": 1.6, "ωB97M-V": -0.8}, "spread_in_decades": 1.4}, {"celsius": 800, "log10_per_second": {"r²SCAN+rVV10": 2.0, "HSE06-D3(BJ)": 1.9, "rev-vdW-DF2": 2.8, "RPBE": 3.7, "ωB97M-V": 1.7}, "spread_in_decades": 1.1}, {"celsius": 1000, "log10_per_second": {"r²SCAN+rVV10": 3.7, "HSE06-D3(BJ)": 3.6, "rev-vdW-DF2": 4.4, "RPBE": 5.1, "ωB97M-V": 3.4}, "spread_in_decades": 1.0}]}]}, "notes": ["HSE06-D3(BJ)'s values are less sure, since the program warned of the adsorbed complex (dispersion reference change)."], "states": {"about": "All of these are r²SCAN+rVV10's, unless a key names another method. An atom's number is its place in the cell, and a bonded neighbour is any atom within about 1.3 times the sum of the covalent radii, which at a saddle can be a mere contact. Energies count from the surface before the step, with any arriving gas far away. An imaginary wavenumber is from DFT's curvature along a direction that the optimiser's model gave, so its size is a lower limit. Stiff vibrations are the harmonic ones above 1300 cm⁻¹, of the atoms around the reacting bonds alone. Bader's charges are left out where their basins were doubtful, and on a slab with covalent bonds between like atoms, where their signs can mislead. Löwdin's are on another scale, and are too positive by the electrons that their orbitals miss, as their mean shows. A slab's gap and edges are those of the whole thin slab at its k-points, surface states and underside included, so they aren't the material's own. Those points omit Γ, so they can overstate even the slab's gap, and serve only to compare states. Where a molecule has no bound empty level, its LUMO is a state of its box. The dipole is the whole cell's, and is positive where its positive end is on top.", "in_order": [{"state": "the surface before the step", "is": "a minimum", "bonded_neighbours_Å": {"Si11": "Si12 2.30, Si27 2.38, Ge23 2.43", "Si12": "Si11 2.30, Ge24 2.36, Ge28 2.37"}, "loewdin_charges_e": {"Si11": -0.12, "Si12": 0.25, "mean of all atoms": 0.03}, "gap_eV": {"r²SCAN+rVV10": 1.22, "HSE06-D3(BJ)": 1.59}, "band_edges_from_the_vacuum_eV": {"r²SCAN+rVV10": {"highest_filled": -5.06, "lowest_empty": -3.83}, "HSE06-D3(BJ)": {"highest_filled": -5.22, "lowest_empty": -3.63}}, "dipole_e_Å": 0.14}, {"state": "the arriving gas", "is": "a molecule of SiHCl₃", "lengths_Å": {"Si159–Cl160": 2.03}, "stiff_vibrations_per_cm": [2303], "bonded_neighbours_Å": {"Si159": "H163 1.47, Cl162 2.03, Cl160 2.03, Cl161 2.03", "Cl160": "Si159 2.03"}, "loewdin_charges_e": {"Si159": 1.09, "Cl160": -0.22, "mean of all atoms": 0.07}, "homo_lumo_gap_eV": {"r²SCAN+rVV10": 7.45, "HSE06-D3(BJ)": 8.21}}, {"state": "the adsorbed complex", "is": "a minimum off the path, the lowest that was found with the gas whole, which may lie at another site", "energy_eV": -0.4, "lengths_Å": {"Si159–Cl160": 2.03, "Cl161–Si12": 3.65, "Si159–H153": 3.09}, "stiff_vibrations_per_cm": [2277], "bonded_neighbours_Å": {"Si12": "Si11 2.30, Ge24 2.37, Ge28 2.37", "H153": "Si9 1.49", "Si159": "H163 1.47, Cl162 2.03, Cl160 2.03, Cl161 2.04", "Cl160": "Si159 2.03", "Cl161": "Si159 2.04"}, "loewdin_charges_e": {"Si12": 0.25, "H153": -0.06, "Si159": 1.06, "Cl160": -0.2, "Cl161": -0.21, "mean of all atoms": 0.03}, "gap_eV": {"r²SCAN+rVV10": 1.24, "HSE06-D3(BJ)": 1.62}, "dipole_e_Å": 0.1}, {"state": "the path's start", "is": "a minimum", "energy_eV": -0.34, "lengths_Å": {"Si159–Si11": 4.03, "Cl160–Si12": 3.09, "Si159–Cl160": 2.05}}, {"state": "the saddle", "is": "a saddle", "energy_eV": -0.15, "lengths_Å": {"Si159–Si11": 3.09, "Cl160–Si12": 2.43, "Si159–Cl160": 2.16}, "angles_deg": {"Cl160–Si159–Si11": 82, "Si159–Cl160–Si12": 102}, "imaginary_wavenumber_per_cm": 102, "stiff_vibrations_per_cm": [2303], "bonded_neighbours_Å": {"Si11": "Si12 2.35, Si27 2.38, Ge23 2.43", "Si12": "Si11 2.35, Ge24 2.37, Ge28 2.38, Cl160 2.43", "Si159": "H163 1.46, Cl162 2.03, Cl161 2.07, Cl160 2.16", "Cl160": "Si159 2.16, Si12 2.43"}, "loewdin_charges_e": {"Si11": -0.19, "Si12": 0.31, "Si159": 0.99, "Cl160": -0.08, "mean of all atoms": 0.03}, "gap_eV": {"r²SCAN+rVV10": 1.68, "HSE06-D3(BJ)": 2.09}, "dipole_e_Å": 0.12}, {"state": "the path's end", "is": "a minimum", "energy_eV": -2.43, "lengths_Å": {"Si159–Si11": 2.33, "Cl160–Si12": 2.08, "Si159–Cl160": 4.11}, "stiff_vibrations_per_cm": [2227], "bonded_neighbours_Å": {"Si11": "Si159 2.33, Si27 2.37, Si12 2.41, Ge23 2.42", "Si12": "Cl160 2.08, Ge24 2.38, Ge28 2.39, Si11 2.41", "Si159": "H163 1.48, Cl161 2.05, Cl162 2.06, Si11 2.33", "Cl160": "Si12 2.08"}, "loewdin_charges_e": {"Si11": -0.02, "Si12": 0.42, "Si159": 0.8, "Cl160": -0.24, "mean of all atoms": 0.03}, "gap_eV": {"r²SCAN+rVV10": 1.89, "HSE06-D3(BJ)": 2.3}, "dipole_e_Å": -0.03}]}, "structures": {"about": "Positions in Å of the reacting groups and the atoms that hold them, with the vacuum along +z. The slab is periodic in its plane, so two bonded atoms may be printed a cell apart. The minima and saddles are r²SCAN+rVV10's.", "the path's start": "Si11 8.50 7.93 15.41; Si12 10.72 7.86 14.73; Ge23 7.98 5.97 14.05; Ge24 11.70 5.84 14.00; Si27 8.04 9.77 13.96; Ge28 11.68 9.84 13.85; Si159 10.86 7.96 18.67; Cl160 12.39 8.09 17.32; Cl161 11.67 7.54 20.48; Cl162 9.90 9.74 18.75; H163 9.95 6.89 18.26", "the saddle": "Si11 8.52 7.93 15.39; Si12 10.81 7.86 14.86; Ge23 7.97 5.98 14.04; Ge24 11.70 5.85 13.97; Si27 8.02 9.77 13.96; Ge28 11.69 9.84 13.85; Si159 9.67 7.65 18.24; Cl160 11.53 7.96 17.18; Cl161 10.54 7.21 20.06; Cl162 8.68 9.38 18.61; H163 9.02 6.39 17.89", "the path's end": "Si11 8.68 7.93 15.16; Si12 11.09 7.86 15.11; Ge23 7.97 5.92 14.03; Ge24 11.69 5.87 13.95; Si27 8.03 9.84 13.92; Ge28 11.69 9.81 13.86; Si159 7.86 8.23 17.33; Cl160 11.95 7.89 17.01; Cl161 9.07 9.49 18.42; Cl162 6.02 9.15 17.14; H163 7.65 7.01 18.14"}, "run_times": ["relaxations with the learned potential PET-MAD and D3(BJ) (158 atoms): 51 s on 8 vCPUs (Intel Xeon).", "search for the step's paths with the learned potential PET-MAD and D3(BJ) (163 atoms): 1,511 s on 16 vCPUs (Intel Xeon).", "r²SCAN+rVV10 relaxation in our DFT code, with the learned potential PET-MAD choosing the steps, 5 runs (158 to 163 atoms): 112 to 267 s each on 16 vCPUs (AMD EPYC, Intel Xeon).", "r²SCAN+rVV10 single point in our DFT code, with a search for lower electronic states, 8 runs (158 to 163 atoms): 257 to 416 s each on 16 vCPUs (AMD EPYC, Intel Xeon).", "r²SCAN+rVV10 relaxation of a molecule in our DFT code, with the learned potential PET-MAD choosing the steps (5 atoms): 15 s on 8 vCPUs (AMD EPYC).", "r²SCAN+rVV10 single point of a molecule in our DFT code, with a search for lower electronic states (5 atoms): 18 s on 8 vCPUs (AMD EPYC).", "r²SCAN+rVV10 search for saddles and their ends in our DFT code, with the learned potential PET-MAD choosing the steps (163 atoms): 2,816 s on 16 vCPUs (Intel Xeon).", "rev-vdW-DF2 single point of a molecule in our DFT code, with a search for lower electronic states (5 atoms): 12 s on 8 vCPUs (AMD EPYC).", "RPBE single point of a molecule in our DFT code, with a search for lower electronic states (5 atoms): 7 s on 8 vCPUs (AMD EPYC).", "HSE06-D3(BJ) single point of a molecule in our DFT code, with a search for lower electronic states (5 atoms): 16 s on 8 vCPUs (AMD EPYC).", "ωB97M-V single point of a molecule in our DFT code, with a search for lower electronic states (5 atoms): 86 s on 8 vCPUs (AMD EPYC).", "rev-vdW-DF2 single point in our DFT code, with a search for lower electronic states (158 atoms): 152 s on 16 vCPUs (AMD EPYC).", "RPBE single point in our DFT code, with a search for lower electronic states (158 atoms): 117 s on 16 vCPUs (AMD EPYC).", "HSE06-D3(BJ) single point in our DFT code, with a search for lower electronic states (158 atoms): 29 s on one H200.", "ωB97M-V single point in our DFT code, with a search for lower electronic states (158 atoms): 92 s on one H200.", "rev-vdW-DF2 single points on 3 structures in our DFT code, with a search for lower electronic states (163 atoms): 380 s on 16 vCPUs (AMD EPYC).", "RPBE single points on 3 structures in our DFT code, with a search for lower electronic states (163 atoms): 386 s on 16 vCPUs (AMD EPYC).", "HSE06-D3(BJ) single points on 3 structures in our DFT code, with a search for lower electronic states (163 atoms): 101 s on one H200.", "ωB97M-V single points on 3 structures in our DFT code, with a search for lower electronic states (163 atoms): 276 s on one H200.", "r²SCAN+rVV10 force constants by finite differences in our DFT code, 4 runs (158 to 163 atoms): 953 to 1,991 s each on 16 vCPUs (AMD EPYC).", "r²SCAN+rVV10 force constants by finite differences in our DFT code (5 atoms): 65 s on 8 vCPUs (AMD EPYC)."]}